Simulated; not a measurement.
{"material": "amorphous SiO₂/largely crystalline HfO₂ with an oxide layer of 75% Na and 25% Ga", "family": "dipole layers between amorphous silica and largely crystalline hafnia", "design": {"dopant": "Ga", "codopant": "Na", "share": 75}, "added_cations_1e14_per_cm2": {"Ga": 1.81, "Na": 5.44}, "method": "Learned potentials made this structure. NEP89 quenched the two films, and PET-MAD relaxed them, and then, with every mass set to 25 u, melted the middle of the stack at 5000 K, held it at 3200 K for 4.5 ps, cooled it to 1400 K in 9 ps and then to 100 K, and relaxed it. r²SCAN at 500 eV (PAW, Γ point, dipole correction) then relaxed it for up to 12 steps, towards 0.12 eV/Å. Atoms tagged 0 stayed where the potentials put them, and those tagged 2 moved as one body. The undoped stacks' and crystalline oxides' values were calculated beforehand in the DFT code, with the same PAW files. A threshold shift is the vacuum step of a blank, which is the same stack with a layer of HfO₂, less this stack's.", "check_against_measurements": "This method missed its check: for six elements, differences between mean shifts were 0.32 V off, where 0.25 was allowed and predicting no change gives 0.44. That supports a large change's direction, and not its size. The other quantities are unchecked. No measured shift was compared for Ga. No measured shift was compared for Na.", "limits": "There is no silicon channel, gate metal or fixed charge, and the layer was put at the interface by hand. The potentials have no explicit long-range electrostatics. PET-MAD's energies favour large dipoles more than r²SCAN's do, so it probably exaggerates differences between layers. The slab's free faces can set its gap. The melt's height is fixed by an assumed volume for each oxide, which the added thickness mostly repeats.", "note": "This is one small glass. Its step scatters from glass to glass by 0.6 to 1.2 V, depending on the layer, so only the mean of many is a prediction. A state's shares are as the DFT code divides it among the atoms, and another division would give other shares.", "zero_of_the_shifts": "The blank only adds HfO₂ to HfO₂, which should shift nothing, yet its vacuum step lies 0.26 ± 0.05 V from that of the stack with no layer, for an unknown cause. So the zero of these shifts is unsure by about that much, and those from the blank were mostly more negative than the measured ones.", "threshold_shift_of_all_cells_V": {"mean": -1.174, "standard_error": 0.081, "cells": 125, "mean_from_the_stack_with_no_layer": -0.91}, "r2SCAN": {"vacuum_step_hafnia_less_silica_eV": -1.558, "slab_gap_eV": 3.387, "highest_filled_state_shares": {"O": 0.92, "Si": 0.06, "Hf": 0.0, "Na": 0.02, "Ga": 0.0}, "lowest_empty_state_shares": {"O": 0.47, "Si": 0.0, "Hf": 0.41, "Na": 0.02, "Ga": 0.1}, "threshold_shift_V": 0.542, "largest_force_left_eV_per_angstrom": 0.08, "dopants": {"Ga": {"effective_coordination_number": 3.95, "oxygen_bond_angstrom": 1.87, "share_of_its_oxygens_on_Si": 0.25, "share_of_its_oxygens_on_Hf": 0.75}, "Na": {"effective_coordination_number": 5.15, "oxygen_bond_angstrom": 2.454, "share_of_its_oxygens_on_Si": 0.61, "share_of_its_oxygens_on_Hf": 0.54}}, "Si_O_Si_bridges": 44, "oxygens_on_one_Si": 8, "O_O_bonds": 0}, "structure_from_the_learned_potentials": {"cell_angstrom": [10.5, 10.5, 28.0], "elements": "O Si O O O Si Si Si Si O O Si O O O O Si O O O O O O Si O Si O O O O O Si O O O O Si O O Si O O Si O Si Si O O O Si Si Si Si O Si Si O Si O O O Si Si O O O O O O O O O O Hf O O O Hf Hf Hf O O O Hf O O O O Hf Hf Hf Hf O Hf Hf O O O O O Hf Hf O O O Hf Hf Hf O O O O O O O Hf O O O O O O O Hf O O Hf Hf Hf O O Hf O O O O Hf O O O O O O Hf Na O Na Na Ga Na Na Ga O Na O O O O", "tags": "10011101111111000001100011010111011110101011100001010001110100000111000122221112212121111111212211222121222122221112111221121212211122112211221211111111111111", "positions_angstrom": [[4.159, 9.196, 14.359], [4.524, 10.298, 5.727], [1.972, 4.996, 6.273], [3.525, 7.033, 12.873], [1.655, 3.177, 10.197], [4.125, 1.378, 10.708], [3.104, 3.962, 6.843], [0.623, 6.012, 14.116], [5.612, 8.507, 10.909], [0.933, 8.211, 10.405], [7.003, 5.75, 13.449], [0.669, 8.391, 12.001], [4.343, 9.237, 11.724], [7.464, 2.645, 10.036], [4.598, 0.019, 7.365], [3.506, 0.895, 5.064], [0.924, 6.164, 6.738], [7.426, 4.479, 6.12], [9.435, 8.549, 8.437], [1.006, 2.946, 12.797], [6.992, 8.708, 11.565], [1.912, 10.171, 6.668], [0.801, 6.593, 8.307], [9.848, 1.529, 6.071], [0.322, 6.982, 12.803], [6.506, 4.737, 12.268], [3.828, 8.836, 5.503], [0.311, 1.078, 11.079], [4.62, 3.964, 6.176], [2.933, 1.512, 11.833], [2.957, 5.301, 10.78], [10.335, 7.482, 9.336], [3.237, 8.404, 8.021], [5.622, 1.193, 11.324], [4.878, 4.806, 12.343], [4.214, 2.894, 10.073], [3.51, 8.685, 12.976], [7.57, 10.186, 7.32], [6.92, 3.184, 12.573], [2.565, 8.672, 6.547], [9.86, 9.387, 12.08], [9.697, 3.078, 6.478], [7.053, 1.959, 11.47], [5.078, 6.927, 10.797], [4.067, 6.068, 11.679], [2.15, 1.126, 5.946], [9.974, 0.565, 7.384], [9.91, 5.659, 6.354], [6.497, 2.114, 6.707], [3.054, 3.994, 9.81], [7.138, 0.727, 6.136], [9.422, 0.223, 11.227], [8.919, 4.444, 6.826], [8.658, 4.427, 8.444], [4.135, 9.626, 8.65], [7.314, 4.138, 9.393], [5.427, 9.022, 9.372], [1.441, 2.14, 11.508], [6.092, 4.233, 8.322], [1.915, 9.086, 12.825], [2.488, 2.455, 6.842], [8.942, 10.105, 8.202], [6.124, 3.7, 6.779], [1.508, 7.546, 6.064], [8.492, 1.073, 5.292], [7.095, 5.045, 10.751], [8.827, 0.111, 9.732], [9.446, 6.548, 10.213], [3.309, 4.565, 8.308], [6.03, 0.002, 5.191], [0.724, 1.404, 5.214], [3.557, 0.298, 9.643], [3.525, 2.715, 21.118], [5.275, 3.831, 21.4], [0.029, 5.242, 20.918], [5.269, 5.202, 22.869], [0.856, 4.727, 17.1], [7.429, 2.171, 18.896], [7.435, 5.435, 18.674], [7.028, 1.248, 22.509], [7.026, 10.492, 20.927], [9.285, 6.331, 18.579], [1.774, 10.452, 22.881], [5.289, 10.044, 15.797], [7.023, 7.966, 21.11], [1.451, 1.028, 18.2], [9.179, 1.352, 18.338], [9.905, 9.923, 16.744], [10.376, 10.257, 18.672], [5.18, 2.955, 16.881], [0.649, 5.676, 18.865], [2.388, 5.82, 16.204], [3.514, 5.242, 20.918], [6.03, 6.037, 15.313], [8.779, 3.83, 21.403], [8.772, 5.205, 22.87], [2.342, 6.724, 18.128], [2.061, 5.207, 14.272], [8.781, 10.453, 22.879], [5.276, 10.453, 22.883], [5.273, 9.083, 21.41], [4.367, 7.606, 18.056], [3.522, 10.491, 20.926], [3.68, 9.551, 17.184], [0.028, 2.715, 21.12], [3.519, 6.493, 22.503], [1.776, 3.833, 21.406], [1.964, 2.918, 17.56], [0.027, 10.493, 20.922], [0.022, 7.967, 21.113], [5.279, 2.395, 22.929], [1.768, 7.646, 22.933], [4.771, 1.446, 15.674], [5.713, 6.468, 18.823], [5.977, 3.656, 18.778], [3.527, 1.246, 22.509], [7.18, 10.322, 15.274], [3.441, 4.131, 16.799], [6.109, 8.451, 17.02], [1.778, 2.395, 22.936], [5.274, 7.643, 22.931], [0.765, 6.968, 15.444], [8.591, 3.828, 19.315], [7.021, 6.496, 22.499], [7.398, 5.764, 16.625], [7.018, 5.241, 20.914], [3.237, 0.119, 18.793], [8.774, 9.083, 21.406], [0.028, 1.244, 22.51], [3.785, 1.969, 18.169], [1.699, 9.294, 19.292], [8.484, 0.898, 16.253], [7.03, 2.716, 21.116], [8.769, 7.645, 22.93], [5.082, 9.165, 19.323], [1.578, 3.916, 19.324], [1.772, 9.083, 21.406], [3.521, 7.966, 21.119], [7.32, 2.616, 16.851], [4.272, 6.721, 16.142], [1.772, 5.203, 22.88], [8.777, 2.396, 22.936], [1.526, 2.418, 15.647], [0.022, 6.497, 22.503], [10.393, 4.641, 10.199], [10.012, 4.818, 14.241], [3.394, 3.18, 14.047], [1.373, 0.014, 15.459], [0.28, 3.102, 14.485], [7.96, 3.762, 14.827], [8.38, 7.175, 12.002], [6.854, 9.331, 18.574], [5.537, 4.216, 15.287], [9.312, 7.582, 16.579], [8.611, 9.176, 19.21], [6.568, 0.529, 17.945], [8.266, 1.049, 12.014], [9.388, 1.974, 14.921]]}, "structure_after_r2SCAN": {"cell_angstrom": [10.5, 10.5, 28.0], "elements": "O Si O O O Si Si Si Si O O Si O O O O Si O O O O O O Si O Si O O O O O Si O O O O Si O O Si O O Si O Si Si O O O Si Si Si Si O Si Si O Si O O O Si Si O O O O O O O O O O Hf O O O Hf Hf Hf O O O Hf O O O O Hf Hf Hf Hf O Hf Hf O O O O O Hf Hf O O O Hf Hf Hf O O O O O O O Hf O O O O O O O Hf O O Hf Hf Hf O O Hf O O O O Hf O O O O O O Hf Na O Na Na Ga Na Na Ga O Na O O O O", "tags": "10011101111111000001100011010111011110101011100001010001110100000111000122221112212121111111212211222121222122221112111221121212211122112211221211111111111111", "positions_angstrom": [[4.003, 9.199, 14.151], [4.524, 10.298, 5.727], [1.972, 4.996, 6.273], [3.322, 6.996, 12.747], [1.594, 3.025, 9.952], [4.071, 1.376, 10.692], [3.104, 3.962, 6.843], [0.449, 5.931, 13.902], [5.39, 8.404, 10.874], [0.872, 8.227, 10.349], [6.9, 5.8, 13.356], [0.507, 8.374, 11.912], [4.046, 9.168, 11.518], [7.402, 2.654, 10.029], [4.598, 0.019, 7.365], [3.506, 0.895, 5.064], [0.924, 6.164, 6.738], [7.426, 4.479, 6.12], [9.435, 8.549, 8.437], [0.722, 3.031, 12.396], [6.62, 8.499, 11.797], [1.912, 10.171, 6.668], [0.801, 6.593, 8.307], [9.848, 1.529, 6.071], [0.174, 6.918, 12.615], [6.408, 4.762, 12.205], [3.828, 8.836, 5.503], [0.283, 0.892, 10.991], [4.62, 3.964, 6.176], [2.822, 1.522, 11.776], [2.74, 5.16, 10.785], [10.303, 7.448, 9.295], [3.237, 8.404, 8.021], [5.552, 1.178, 11.342], [4.777, 4.817, 12.254], [4.175, 2.893, 10.077], [3.306, 8.641, 12.829], [7.57, 10.186, 7.32], [6.818, 3.21, 12.54], [2.565, 8.672, 6.547], [9.669, 9.32, 12.013], [9.697, 3.078, 6.478], [6.978, 1.978, 11.452], [4.798, 6.866, 10.598], [3.881, 6.009, 11.582], [2.15, 1.126, 5.946], [9.974, 0.565, 7.384], [9.91, 5.659, 6.354], [6.497, 2.114, 6.707], [2.969, 3.918, 9.742], [7.138, 0.727, 6.136], [9.319, 0.198, 11.187], [8.919, 4.444, 6.826], [8.658, 4.427, 8.444], [4.135, 9.626, 8.65], [7.325, 4.153, 9.377], [5.439, 9.038, 9.374], [1.332, 2.068, 11.289], [6.092, 4.233, 8.322], [1.708, 9.06, 12.802], [2.488, 2.455, 6.842], [8.942, 10.105, 8.202], [6.124, 3.7, 6.779], [1.508, 7.546, 6.064], [8.492, 1.073, 5.292], [7.042, 5.075, 10.72], [8.696, 0.093, 9.714], [9.415, 6.511, 10.17], [3.309, 4.565, 8.308], [6.03, 0.002, 5.191], [0.724, 1.404, 5.214], [3.531, 0.323, 9.594], [3.433, 2.502, 20.686], [5.183, 3.619, 20.968], [-0.064, 5.029, 20.486], [5.176, 4.99, 22.437], [0.688, 4.532, 16.702], [7.291, 1.94, 18.509], [7.362, 5.25, 18.301], [6.936, 1.036, 22.077], [6.934, 10.279, 20.495], [9.165, 6.168, 18.311], [1.682, 10.239, 22.449], [5.255, 10.029, 15.475], [6.93, 7.753, 20.678], [1.324, 0.839, 17.757], [9.045, 1.133, 17.972], [9.81, 9.779, 16.306], [10.271, 10.062, 18.228], [5.052, 2.905, 16.552], [0.518, 5.453, 18.461], [2.286, 5.671, 15.857], [3.421, 5.03, 20.486], [6.005, 6.174, 15.195], [8.687, 3.617, 20.97], [8.68, 4.992, 22.438], [2.208, 6.515, 17.816], [1.868, 5.085, 13.955], [8.688, 10.24, 22.447], [5.184, 10.24, 22.45], [5.181, 8.87, 20.978], [4.16, 7.434, 17.723], [3.43, 10.278, 20.494], [3.64, 9.407, 16.85], [-0.064, 2.502, 20.688], [3.427, 6.281, 22.071], [1.684, 3.62, 20.974], [1.814, 2.732, 17.125], [-0.065, 10.28, 20.49], [-0.071, 7.754, 20.681], [5.187, 2.182, 22.497], [1.676, 7.433, 22.501], [4.707, 1.42, 15.289], [5.59, 6.251, 18.285], [5.805, 3.425, 18.491], [3.434, 1.033, 22.077], [7.095, 10.256, 14.823], [3.266, 3.97, 16.386], [6.066, 8.19, 16.492], [1.686, 2.182, 22.504], [5.181, 7.43, 22.499], [0.641, 6.863, 15.225], [8.478, 3.594, 18.879], [6.928, 6.283, 22.066], [7.5, 5.671, 16.308], [6.926, 5.028, 20.482], [3.102, -0.012, 18.391], [8.681, 8.87, 20.974], [-0.065, 1.031, 22.078], [3.637, 1.815, 17.756], [1.61, 9.107, 18.86], [8.393, 0.766, 15.857], [6.937, 2.504, 20.684], [8.677, 7.432, 22.498], [5.063, 8.929, 18.906], [1.477, 3.702, 18.906], [1.679, 8.87, 20.974], [3.429, 7.753, 20.687], [7.18, 2.461, 16.542], [4.06, 6.66, 15.824], [1.68, 4.99, 22.448], [8.684, 2.183, 22.504], [1.422, 2.253, 15.195], [-0.071, 6.284, 22.071], [10.658, 4.866, 10.904], [9.826, 4.762, 13.956], [3.34, 3.023, 13.786], [1.396, -0.236, 15.053], [0.138, 3.045, 14.147], [7.861, 3.816, 14.742], [8.228, 7.16, 11.868], [6.779, 9.056, 18.087], [5.478, 4.329, 15.186], [9.172, 7.442, 16.276], [8.52, 8.948, 18.756], [6.472, 0.263, 17.454], [8.202, 1.063, 11.981], [9.24, 1.965, 14.62]]}, "run_times": ["melt and quench of 2 cells with the learned potential PET-MAD, 64 runs (158 atoms): 2,685 to 6,241 s each on 4 vCPUs (AMD EPYC, Intel Xeon).", "r²SCAN relaxation, 125 runs (158 atoms): 138 to 780 s each on 16 vCPUs (AMD EPYC, Intel Xeon).", "HSE06 single point, 4 runs (158 atoms): 514 to 1,085 s each on 16 vCPUs (AMD EPYC, Intel Xeon)."]}